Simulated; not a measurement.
{"formula": "As2O5", "space_group": "P2_12_12_1", "property": "point defect", "of": {"defect": "Sb on As's site", "site": ["As", "4a", 0.1221, 0.6528, 0.902]}, "method": {"name": "DD-RSH-CAM supercell at one k-point, with the atoms held where r²SCAN left them after a search in PBEsol, and corrected for its size", "program": "VASP 6.6.1, with our DFT code for the band gap and the permittivities, and pydefect 0.10.1 for the correction"}, "notes": ["An electron that might trap itself beside it wasn't sought. This Sb has no valence electron left to give once the defect's charge is 0, so at +2 the further holes are on the host's atoms. Only the nearest neighbours are listed, so longer bonds may be left out.", "In our tests on nine oxides of Zn, Cd or main-group metals, DD-RSH-CAM's gap was always wider than the measured one, by 0.7 eV on average. So this gap may be too wide, and levels may lie nearer one edge or both than is given.", "The remaining notes are on the crystal's structure and ground state.", "The gap in r²SCAN is typically 20 to 30% too narrow, by our tests."], "caution": "Some of these results are doubtful; see the notes after them.", "values": {"host_band_gap_eV": 5.91, "stable_charges": null, "transition_levels": [{"charges": "+2/+1", "above_valence_band_eV": null, "below_conduction_band_eV": null}, {"charges": "+1/0", "above_valence_band_eV": null, "below_conduction_band_eV": null}]}, "structure": {"cell": {"a": 4.643, "b": 8.49, "c": 8.692}, "sites": [["As", "4a", 0.1156, 0.0326, 0.284], ["As", "4a", 0.1221, 0.6528, 0.902], ["O", "4a", 0.0492, 0.0049, 0.4748], ["O", "4a", 0.0965, 0.3161, 0.5408], ["O", "4a", 0.1392, 0.1088, 0.7538], ["O", "4a", 0.1755, 0.52, 0.3306], ["O", "4a", 0.2109, 0.2233, 0.2525]], "relaxed_in": "r²SCAN", "starting_structure": "a measured one from the Crystallography Open Database"}, "ground_state": {"method": "r²SCAN", "program": "our DFT code", "energy_above_hull_meV_per_atom": 0, "magnetic_order": "none"}, "notes_on_the_results": {"notes": ["Charges from +2 to −2 were calculated, in a supercell of 84 atoms whose images lie 9.7 Å apart. There, at one mean-value k-point, away from Γ, VASP relaxed 17 defect structures with PBEsol, and then, with r²SCAN, the best at each charge that the defect held. A relaxation stops, often at its first step in the second functional, once it is predicted to gain under 4 meV more in the first or 8 meV in the second, and that gain is counted. One that runs out of steps may have up to 50 meV left. The size correction (after Kumagai and Oba) uses a static permittivity of 7.9 to 10.5 by axis. Of two sites it is on the one that is lowest at a charge of 0, by 1.20 eV in PBEsol. Its other charges were started only there, and on another site its levels may differ.", "VASP then ran DD-RSH-CAM on three of the defect's structures and on the perfect cell, with the atoms held. Those are the states that were stable in r²SCAN or might become so, and the hybrid hasn't tested any other charge. The valence-band top is the perfect cell's highest level, moved by r²SCAN's step from its k-point to the true top, and the gap of 5.9 eV is DD-RSH-CAM's by our DFT code. DD-RSH-CAM's share of exact exchange falls from 100% at short range to 30% at long range, which is the inverse of the crystal's electronic permittivity, and is half way between at 0.3 Å.", "The study in r²SCAN has these doubts. A hole traps itself beside it by 0.84 eV, and in the perfect crystal by 0.84 eV, so the defect hardly binds it, and the energy and levels at a charge of +1 aren't counted. The hybrid ran only on its structures, so a level beside a charge of +1 isn't settled here either.", "As the Fermi level rises through the gap, the defect's charge seems to go from +2 to +1, then 0. (+2/+1) isn't settled, and came out 0.17 eV above the valence-band top and 5.74 eV below the conduction-band bottom. (+1/0) isn't settled, and came out 1.99 eV above the valence-band top and 3.92 eV below the conduction-band bottom. No negative state was found to be stable in the gap.", "Counting from the valence-band top, the study from r²SCAN's energies, in HSE06's gap of 3.8 eV, has (+1/0) at 0.84 eV. That puts (+1/0) 2.93 eV below HSE06's conduction-band bottom. That study's energy at a charge of +1 isn't plain r²SCAN's, whose self-interaction tends to spread a carrier. The trapped hole's energy is taken from its orbital, as calculated in the same structure without that carrier. Not all of that study's levels are settled.", "At a charge of 0, it has 6 O at 1.93 to 1.97 Å, where As had 6 O at 1.79 to 1.86 Å. At a charge of +1, with one unpaired electron and 81% of the atoms' spin on one O, it has 6 O at 1.92 to 1.97 Å, where As had 6 O at 1.79 to 1.86 Å. At a charge of +2, it has 6 O at 1.88 to 2.03 Å, where As had 6 O at 1.79 to 1.86 Å, and lies 0.4 Å off the site, and one O atom has moved 0.8 Å off its site, and two O have formed a bond of 1.56 Å.", "At a charge of +1, DD-RSH-CAM leaves a force of 1.5 eV/Å, net of any in the perfect cell, on an atom, so that state might gain up to some tenths of an eV by relaxing. With self-interaction taken out, the study in r²SCAN traps a hole 0.84 eV from the valence-band top, at a charge of +1. Methods can differ by half an eV or more on such a carrier, even on one structure.", "That near the valence-band top, and at so high a charge, (+2/+1) may not lie in the gap at all, given the error of the correction for the cell's size."], "on_the_method": {"known_error": "This sort of defect wasn't checked systematically, but donors' levels deeper than 0.1 eV were 0.4 eV from measured ones on average, and anion vacancies' 0.2 eV."}}, "run_times": {"this_property": ["Our DFT code, r²SCAN DFPT permittivity and Born charges with their ground state (28 atoms, 54 k-points, further k-points of its own for the field's response): 74 s on 16 vCPUs (AMD EPYC).", "Our DFT code, RPA@r²SCAN dielectric matrix at one q-point with its ground state (28 atoms, 2 k-points, 1,429 empty bands, 150 eV screening cutoff): 36 s on 16 vCPUs (AMD EPYC).", "Our DFT code, DD-RSH-CAM single point (28 atoms, 45 k-points): 5.6 min on 16 vCPUs (AMD EPYC).", "Our DFT code, r²SCAN single point (28 atoms, 45 k-points): 20 s on 4 vCPUs (Intel Xeon).", "Our DFT code, HSE06 single point (28 atoms, 45 k-points): 86 s on 16 vCPUs (AMD EPYC).", "Our DFT code, r²SCAN single point with band energies (28 atoms, 72 k-points, bands at 4 k-points): 37 s on 4 vCPUs (Intel Xeon).", "Our DFT code, r²SCAN DFPT Γ-point phonons, permittivity and Born charges with their ground state (28 atoms, 54 k-points, further k-points of its own for the field's response): 2.8 min on 16 vCPUs (AMD EPYC).", "pydefect, finite-size charge corrections, 22 runs: 2 to 6 s each on 4 vCPUs (AMD EPYC), summing to 58 s.", "Its runs, timed or not, include those on the perfect crystal, and the semilocal search for the defect's structures."]}}